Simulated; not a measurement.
{"formula": "CaZnO2", "space_group": "P3_121", "property": "Bader charges", "method": {"name": "r²SCAN, with Bader's analysis of the density", "program": "our DFT code", "known_error": "In our tests on over 100 crystals, our DFT code's and VASP's mean charges of an element differed by 0.01 e in the median, and by about 0.3 e at most, in perchlorates, where our DFT code's match a calculation with all the electrons."}, "notes": ["A Bader charge is not an oxidation state: in a salt it's usually smaller, and in an alloy it also counts how the atoms share the space.", "Our own script averages the atoms' charges, and gives any maximum of the density on a bond between two like atoms of a non-metal or metalloid to those atoms.", "The remaining notes are on the crystal's structure and ground state.", "The gap in r²SCAN is typically 20 to 30% too narrow, by our tests."], "caution": "The crystal's structure or ground state is in some doubt; see the notes after the results.", "structure": {"cell": {"a": 5.466, "c": 6.373}, "sites": [["Ca", "3a", 0.355, 0, "1/3"], ["Zn", "3b", 0.395, 0, "5/6"], ["O", "6c", 0.0662, 0.6669, 0.9332]], "relaxed_in": "r²SCAN", "starting_structure": "a calculated one from the Alexandria database"}, "values": {"mean_charges_e": {"Ca": 1.57, "Zn": 1.21, "O": -1.39}, "mean_basin_volumes_Å3": {"Ca": 12.6, "Zn": 11.1, "O": 15.6}}, "ground_state": {"method": "r²SCAN", "program": "our DFT code", "energy_above_hull_meV_per_atom": 92, "magnetic_order": "none"}, "notes_on_the_results": {"notes": ["The remaining notes are on the crystal's structure and ground state.", "Another structure of this formula, one built by analogy with a form of SrZnO₂, in space group Pnma, lies 58 meV per atom below the crystal."]}, "run_times": {"this_property": ["Our DFT code, r²SCAN single point with Bader charges (12 atoms, 288 k-points): 21 s on 4 vCPUs (AMD EPYC)."]}}